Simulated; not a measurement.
{"formula": "CdZnSe2", "space_group": "Cm", "property": "point defect", "of": {"defect": "Al on Zn's site", "site": ["Zn", "2a", 0.4926, 0, 0.484]}, "method": {"name": "r²SCAN+rVV10 supercell at one k-point, searched from several starting structures in PBEsol, corrected for its size, and set against HSE06's band edges", "program": "VASP 6.6.1, with our DFT code for the band edges and the permittivity, and pydefect 0.10.1 for the correction", "known_error": "Twenty donors' levels were 0.15 eV from measured ones on average, but the seven deeper than 0.1 eV were 0.4 off and the worst 1.4; formation energies were 0.5 eV off for Schottky and Frenkel pairs, nearly all in halides, and a like calculation of neutral oxygen vacancies was 0.8 eV off."}, "notes": ["Only the nearest neighbours are listed, so longer bonds may be left out.", "The remaining notes are on the crystal's structure and ground state.", "The gap in r²SCAN+rVV10 is typically 20 to 30% too narrow, by our tests."], "caution": "Some of these results are doubtful; see the notes after them.", "structure": {"cell": {"a": 13.726, "b": 4.123, "c": 7.23, "beta": 99.62}, "sites": [["Cd", "2a", 0, 0, 0], ["Cd", "2a", 0.2438, 0, 0.7335], ["Zn", "2a", 0.4926, 0, 0.484], ["Zn", "2a", 0.7485, 0, 0.2447], ["Se", "2a", 0.1949, 0, 0.0709], ["Se", "2a", 0.4381, 0, 0.7878], ["Se", "2a", 0.6731, 0, 0.5285], ["Se", "2a", 0.9295, 0, 0.3179]], "relaxed_in": "r²SCAN+rVV10", "starting_structure": "a calculated one from the Alexandria database"}, "values": {"host_band_gap_eV": 1.85, "stable_charges": [1, 0], "transition_levels": [{"charges": "+1/0", "above_valence_band_eV": 1.83, "below_conduction_band_eV": 0.02, "kind": "shallow donor"}], "formation_energy_with_fermi_level_at_valence_band_top_eV": {"+1": -1.35, "0": 0.48}, "formation_energy_with_fermi_level_in_mid_gap_eV": -0.43, "growth_for_these_energies": {"favours_the_defect": "most", "chemical_potentials_from_elements_at_0_K_eV": {"Al": -0.44, "Zn": -0.2}, "in_equilibrium_with": ["the phases into which the crystal would decompose, in its place", "elemental Cd", "solid CdAl₂Se₄ from the Materials Project"]}}, "ground_state": {"method": "r²SCAN+rVV10", "program": "our DFT code", "energy_above_hull_meV_per_atom": 10, "magnetic_order": "none"}, "notes_on_the_results": {"notes": ["Charges from +1 to −1 were calculated, in a supercell of 48 atoms whose images lie 11.0 Å apart. There, at one mean-value k-point, away from Γ, VASP relaxed ten defect structures with PBEsol, and then, with r²SCAN+rVV10, the best at each charge that the defect held. A relaxation stops, often at its first step in the second functional, once it is predicted to gain under 4 meV more in the first or 8 meV in the second, and that gain is counted. One that runs out of steps may have up to 50 meV left. The size correction (after Kumagai and Oba) uses a static permittivity of 9.7 to 9.8 by axis. Of two sites it is on the one that is lowest at a charge of +1, by 0.00 eV in PBEsol. Its other charges were started only there, and on another site its levels may differ.", "Aligned by the mean electrostatic potential, HSE06's valence-band top lies 0.29 eV below r²SCAN+rVV10's, and its conduction-band bottom 0.25 eV above r²SCAN+rVV10's, whose gap is 1.30 eV with the supercell's settings. Unless it is said below, a deep level stays put while those edges move, so its depth changes by that edge's shift.", "The level (+1/0) is shallow: no deeper state of its electron was found by a search that began in PBEsol, and a hydrogen-like model with a calculated band mass of 0.12 free-electron masses binds it by roughly 0.017 eV.", "At a charge of +1, it has 4 Se at 2.40 to 2.45 Å, where Zn had 4 Se at 2.44 to 2.47 Å.", "These energies put the crystal 10 meV per atom above its competing phases of other formulas, which is within the functional's error, so it is taken as level with them, which narrows the chemical potentials' range or fixes them.", "At a charge of −1 the extra electrons spread widely from each of the search's usual starting structures that settled in PBEsol, whose conduction band lies too low. So four distorted starting structures were relaxed again at a k-point where that band lies 0.68 eV higher. The lowest structure that kept those electrons localised was relaxed in r²SCAN+rVV10 at the usual k-point, and kept them there too.", "With the Fermi level at the valence-band top, the formation energy is 4.08 eV at a charge of −1. By these runs that charge is never stable, and in a larger cell the defect may not keep it.", "With the Fermi level less than 1.35 eV above the valence-band top its energy is below zero, so it would form until it had pushed the Fermi level back.", "The remaining notes are on the crystal's structure and ground state.", "Another structure of this formula, one built by analogy in space group I-42d, lies 5 meV per atom below the crystal."]}, "run_times": {"this_property": ["Our DFT code, r²SCAN single point, 2 runs (8 atoms): 9 s (48 k-points) and 24 s (200 k-points) on 4 vCPUs (AMD EPYC).", "Our DFT code, r²SCAN single point with band energies, 3 runs (8 atoms): from 8 s (48 k-points, bands at 5 k-points) to 26 s (48 k-points, bands at 108 k-points) on 4 vCPUs (AMD EPYC), summing to 51 s.", "Our DFT code, HSE06 single point (8 atoms, 80 k-points): 1.8 min on 16 vCPUs (AMD EPYC).", "Our DFT code, r²SCAN DFPT Γ-point phonons, permittivity and Born charges with their ground state (8 atoms, 128 k-points, 363-point k-mesh for the density and further k-points of its own for the field's response): 2.2 min on 16 vCPUs (AMD EPYC).", "pydefect, finite-size charge corrections, 10 runs: 2 to 3 s each on 4 vCPUs (Intel Xeon), summing to 21 s.", "Its runs, timed or not, include those on the perfect crystal, and any on an element, but not those behind its hull of competing phases."]}}